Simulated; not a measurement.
{"fragment": "CNH", "formula": "CHN", "face": "TiSi(210)", "about": "Part of a network of reactions for the thermal atomic layer deposition of TiSi on itself. The slab was cut from the crystal at rev-vdW-DF2's lattice (a = 6.520, b = 3.632, c = 4.994 Å), and is 8.2 Å thick, with its lowest 56% of atoms held and Si outermost. In rev-vdW-DF2 it had the lowest surface energy of 38 endings of 9 low-index faces that aren't polar, each in its smallest cell, at chemical potentials midway between those of the film's equilibria with its two neighbouring solids. In rev-vdW-DF2's tests of this slab with Cl, CO and an adatom, a finer k-mesh than the energies' moved an energy of adsorption by up to 0.005 eV (0.3%), a wider cell (where the site was the same) by 0.006 eV (0.4%), and more held layers by 0.03 eV (1.6%), where the percentages are of those energies' mean size.", "method": "Plane-wave PAW DFT. rev-vdW-DF2 made the structures and vibrations, from starts that learned potentials proposed, and r²SCAN+rVV10, optB88-vdW and RPBE are single points on those structures. optB88-vdW is close kin to rev-vdW-DF2, so their agreement shows little, and RPBE has no dispersion, so it binds large fragments too weakly. A star marks what is adsorbed. Each fragment is alone in its cell on a clean face, where a film that grows is crowded and rough. Energies are electronic, with no zero-point energy unless they say so. The slab is Ti32Si32, with its lowest 36 atoms held, in a cell of 0.97 nm² by 25 Å, with a dipole correction. Its k-mesh is 2×2 shifted for structures and 3×3 shifted for energies, which are extrapolated from a Gaussian smearing of 0.2 eV. Each energy had a search for lower electronic states. rev-vdW-DF2's also tested for a magnet, and the other methods have spin only where it found one. Free molecules and solids were relaxed in rev-vdW-DF2 too, in cells and meshes of their own, and each method has one cutoff for them and the slab. Atoms count as bonded within 1.22 times the sum of their covalent radii plus 0.1 Å, and hollows of different stacking aren't told apart. Wavenumbers are with the slab held still, so by the reduced mass the stretch of a bond to one of its atoms is too low, by up to about half where that atom is much the lighter.", "search": "The learned potential PET-MAD relaxed 40 starts, which were made by docking it at random sites. It then tried 16 changes to the lowest. Another learned potential relaxed 96 more starts. DFT relaxed 5 of the proposed structures.", "known_errors": ["Against 9 binding energies of H, O and small molecules on Ru, Rh and Ir, derived from measurements, the mean absolute error was 0.33 eV (29% of the mean size) in rev-vdW-DF2, 0.49 (43%) in r²SCAN+rVV10, 0.33 (29%) in optB88-vdW and 0.29 (25%) in RPBE. In rev-vdW-DF2, all of them were too strong. RPBE's error is mostly that of NH₃ and two alkanes, which it binds too weakly or not at all. In rev-vdW-DF2, 7 differences between them of over 0.2 eV (0.61 on average) were 25% off, and 100% had the right sign. So rev-vdW-DF2 missed our pass mark (0.2 eV and 25%, with differences under 50% off and 85% right in sign). Trends between faces are barely tested. No measured case had a halogen, a precursor or a large ligand, or was on Mo or a compound.", "A random 75 early fragments were searched again, about three times as hard and from another seed. In rev-vdW-DF2 that found a state over 0.1 eV lower (3% of a mean formation energy) in 6 of them, by at most 0.8 eV. The larger ones among them had had about 50 to 65 starts on PET-MAD, where later ones have 112."], "formation_energy_eV": {"reaction": "CH4(g) + NH3(g) → CNH* + 3 H2(g)", "rev-vdW-DF2": 1.71, "r²SCAN+rVV10": 2.07, "optB88-vdW": 1.71, "RPBE": 2.57, "range": "0.86 eV, 43% of their mean size (0.36 eV without RPBE)", "signs": "agree"}, "in_rev-vdW-DF2": {"bonded": "C to 1 Si and 2 Ti; N to 2 Ti", "bonds_to_the_slab_Å": {"C1–Ti(s)": [1.98, 2.21], "C1–Si(s)": [2.1], "N2–Ti(s)": [2.21, 2.26]}, "own_bonds_Å": {"C1–N2": 1.36, "N2–H3": 1.03}, "bader_charge_e": -1.39, "bader_charges_e": {"C1": -0.5, "N2": -1.27, "H3": 0.38}, "work_function_eV": {"clean": 4.59, "with_it": 4.36}, "d_band_centre_of_the_bonded_atoms_when_clean_eV": 1.03, "largest_move_of_a_slab_atom_Å": 0.38, "wavenumbers_cm-1": "245 324 383 421 475 674 1158 1245 3306", "poses_and_their_eV_above_it_on_the_structures_mesh": [["C to 1 Si and 2 Ti; N to 1 Ti", 0.0], ["C to 1 Si and 2 Ti; N to 2 Ti", 0.0], ["C to 2 Ti; N to 1 Ti", 0.07], ["C to 1 Si and 2 Ti; N to 1 Ti", 0.22]], "structure_Å": "C1 0.00 0.00 0.63; N2 0.86 -0.97 1.03; H3 1.32 -0.82 1.94; Si(s) -0.74 -1.12 -0.98; Ti(s) 1.69 0.08 -0.79; Ti(s) -1.09 1.37 -0.30; Ti(s) 1.07 -2.77 -0.23"}, "run_times": ["a search for a fragment's poses with the learned potential PET-MAD (67 atoms): 140 s on 16 vCPUs (AMD EPYC).", "relaxations with a learned potential, and not DFT (67 atoms): 18 s on one shared H100.", "rev-vdW-DF2 relaxation of a slab, 6 runs (64 to 67 atoms): 51 to 88 s each on 16 vCPUs (AMD EPYC, Intel Xeon).", "rev-vdW-DF2 single point on a slab, with a search for lower electronic states, 4 runs (64 to 67 atoms): 60 to 238 s each on 16 vCPUs (AMD EPYC, Intel Xeon).", "r²SCAN+rVV10 single point on a slab, with a search for lower electronic states, 2 runs (64 to 67 atoms): 346 to 363 s each on 16 vCPUs (Intel Xeon).", "optB88-vdW single point on a slab, with a search for lower electronic states, 2 runs (64 to 67 atoms): 31 to 72 s each on 16 vCPUs (AMD EPYC, Intel Xeon).", "RPBE single point on a slab, with a search for lower electronic states, 2 runs (64 to 67 atoms): 32 s each on 16 vCPUs (Intel Xeon).", "rev-vdW-DF2 force constants of an adsorbate by finite differences in the DFT code (67 atoms): 313 s on 16 vCPUs (Intel Xeon)."]}